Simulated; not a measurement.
{"formula": "CsLiOsH6", "space_group": "Cm", "property": "orbital make-up of the electronic states", "method": {"name": "r²SCAN, with Löwdin's projections of the states", "program": "our DFT code", "known_error": "In our tests on 61 crystals, our DFT code and VASP agreed within 0.05 eV on a centre and 1 point on a share nine times in ten, but another choice of orbitals often changes a share by 10 to 60% of itself, and typically moves a centre by 0.1 eV, or by 0.3 for an early metal's d and 0.7 for a metal's p."}, "notes": ["Our DFT code projects the states on free atoms' orbitals, made orthogonal by Löwdin's method, and our own script averages over energy, so counts and shares are approximate.", "A shell's centre is the mean energy of the middle 80% of its filled states, over all its element's atoms, and its marks are the means around their 10% and 90% points. Its count includes its share of the bonds, so a formally empty shell has one too.", "Energies are from the valence-band top, and states are counted down to −12 eV, or −17 for Cs 5p. A shell may have gaps between its marks, so its centre is a mean and needn't be a level. Weight in a distant band can pull a mark far out, and the centre too.", "The shares of the highest filled and the lowest empty state are means over any states that are degenerate with them. Those within 0.3 eV can differ, since a flatter band nearby can outweigh that state.", "The rest of the states lies in shells that aren't named, such as most elements' outer s, or in no orbital, as between the atoms. Most metals' empty p shells aren't projected on, so their neighbours' counts and shares take in part of that weight.", "The empty d shell of Cs isn't projected on, so the other atoms' shares take in part of that weight.", "These states are calculated without spin–orbit coupling, which would split Cs 5p and Os 5d.", "The remaining notes are on the crystal's structure and ground state.", "The gap in r²SCAN is typically 20 to 30% too narrow, by our tests."], "values": {"filled_shells": {"Cs 5p": {"electrons_per_atom": 6.0, "centre_eV": -9.0, "lower_mark_eV": -9.9, "upper_mark_eV": -7.8}, "Os 5d": {"electrons_per_atom": 7.2, "centre_eV": -2.3, "lower_mark_eV": -4.8, "upper_mark_eV": -0.2}, "H 1s": {"electrons_per_atom": 1.2, "centre_eV": -3.94, "lower_mark_eV": -7.1, "upper_mark_eV": -2.6}}, "shares_within_0.3_eV_of_the_valence_band_top_percent": {"Os 5d": 98, "the rest": 1}, "shares_within_0.3_eV_of_the_conduction_band_bottom_percent": {"Os 5d": 77, "H 1s": 7, "the rest": 16}, "shares_of_the_highest_filled_state_percent": {"Os 5d": 99, "the rest": 1}, "shares_of_the_lowest_empty_state_percent": {"Os 5d": 81, "H 1s": 4, "the rest": 15}}, "structure": {"cell": {"a": 9.789, "b": 3.571, "c": 6.609, "beta": 99.97}, "sites": [["Cs", "2a", 0, 0, 0], ["Li", "2a", 0.3293, 0, 0.4765], ["Os", "2a", 0.6358, 0, 0.5364], ["H", "2a", 0.1327, 0, 0.5718], ["H", "2a", 0.495, 0, 0.3489], ["H", "2a", 0.5007, 0, 0.6567], ["H", "2a", 0.6883, 0, 0.7882], ["H", "2a", 0.7009, 0, 0.3145], ["H", "2a", 0.8072, 0, 0.5957]], "relaxed_in": "r²SCAN", "starting_structure": "a calculated one from the Alexandria database"}, "ground_state": {"method": "r²SCAN", "program": "our DFT code", "energy_above_hull_meV_per_atom": 43, "magnetic_order": "none"}, "notes_on_the_results": {"notes": ["The highest energy at which Cs 5p holds most of the states is −7.96 eV, and the next band begins 0.05 eV above that."]}, "run_times": {"this_property": ["Our DFT code, r²SCAN single point with density of states (9 atoms, 256 k-points, 2,601-point k-mesh for the density of states): 20 s on 16 vCPUs (Intel Xeon)."]}}